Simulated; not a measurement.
{"formula": "Sc4Nb2C3Bi3", "space_group": "C2/c", "property": "plasma frequency and Fermi velocity", "method": {"name": "r²SCAN", "program": "The DFT code and BoltzTraP2 26.3.1", "known_error": "In our tests on 28 metals, its plasma frequencies missed the measured ones by 13% in the median and were mostly too high, most of all in the magnets Fe and FeSn, at 1.7 and 2.6 times the measured."}, "notes": ["BoltzTraP2 interpolated the bands from 8174 irreducible k-points. The sums over the Fermi surface are at 300 K, without spin–orbit coupling. The plasma frequency is Drude's, unscreened. All electrons are taken to have one mean free path λ, which isn't calculated. Correlations that make electrons heavier are left out."], "structure": {"cell": {"a": 10.181, "b": 5.904, "c": 14.706, "beta": 103.09}, "sites": [["Sc", "8f", 0.1104, 0.0735, 0.0826], ["Sc", "8f", 0.2177, 0.0891, 0.4172], ["Nb", "8f", 0.0638, 0.4127, 0.926], ["C", "4c", 0.25, 0.25, 0], ["C", "8f", 0.0791, 0.262, 0.5], ["Bi", "4e", 0, 0.9051, 0.25], ["Bi", "8f", 0.1628, 0.4224, 0.2491]], "relaxed_in": "r²SCAN", "starting_structure": "a calculated one from the Open Quantum Materials Database"}, "values": {"plasma_frequency_eV": 3.74, "rms_fermi_velocity_1e5_m_per_s": 4.53, "resistivity_times_mean_free_path_1e-16_ohm_m2": 17.7, "lowest_plasma_frequency_eV": 1.72, "highest_plasma_frequency_eV": 4.49, "resistivity_times_mean_free_path_along_best_axis_1e-16_ohm_m2": 12.8, "resistivity_times_mean_free_path_along_worst_axis_1e-16_ohm_m2": 59.1}, "ground_state": {"method": "r²SCAN", "program": "dft", "energy_above_hull_meV_per_atom": 152, "magnetic_order": "none"}, "notes_on_the_results": {"notes": ["The plasma frequency is 4.49 eV along b, 4.34 along a and 1.72 normal to the ab plane, with a root mean square of 3.74. On their own k-mesh, these sums have 0.47 states per eV and atom at the Fermi level.", "The resistivity times λ is 12.8 × 10⁻¹⁶ Ω m² along b, 13.4 along a and 59.1 normal to the ab plane, with a harmonic mean of 17.7."]}, "run_times": {"this_property": ["r²SCAN single point with band energies, 22 runs (24 atoms, 120 k-points): from 45 s (bands at 138 k-points) to 4.1 min (bands at 908 k-points) on 16 vCPUs, summing to 50 min.", "BoltzTraP2, band interpolation and Boltzmann transport, 5 runs (24 atoms, 11 bands): from 3 s (57 irreducible k-points) to 41 s (2,736 irreducible k-points) on 4 vCPUs (AMD EPYC), summing to 62 s.", "BoltzTraP2, band interpolation and Boltzmann transport (24 atoms, 11 bands, 8,174 irreducible k-points): 2.4 min on 32 vCPUs (AMD EPYC).", "Together these used 15 vCPU-hours."]}}